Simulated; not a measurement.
{"formula": "Sr2GeO4", "space_group": "P2_1/c", "property": "surface energy and band edges", "of": {"face": "(0 1 0)", "termination": "half a plane of Sr, with O at 0.11 Å beneath it as cut"}, "method": {"name": "r²SCAN on a slab, with HSE06 for the band edges that are marked so", "program": "dft", "known_error": "In our tests on ten faces, ionisation energies were on average 0.4 eV off in HSE06 and 0.8 in r²SCAN, and up to 1.1 and 1.7 too low (MgO), and seven faces' affinities 0.3 and 0.4 eV off on average, and up to 0.9 and 1.2; the surface energy is untested."}, "notes": ["The band edges are the crystal's own, and leave out the face's states in the gap.", "The cut leaves half of one plane on each side, and a face that ends in a whole plane can have very different values.", "The cut breaks 20.8 Sr–O (2.55 to 2.80 Å) and 3.5 Ge–O (1.73 Å) bonds per nm², for the two new faces together.", "The slab is bare and stoichiometric. A learned potential (PET-OMat) chose its cut and starting positions, from which r²SCAN relaxed it, with its middle held. A reconstruction may have been missed.", "The remaining notes are on the crystal's structure and ground state.", "The gap in r²SCAN is typically 20 to 30% too narrow, by our tests."], "caution": "Some of these results are doubtful; see the notes after them.", "structure": {"cell": {"a": 5.844, "b": 7.218, "c": 11.096, "beta": 116.92}, "sites": [["Sr", "4e", 0.0193, 0.0028, 0.3002], ["Sr", "4e", 0.2994, 0.6535, 0.571], ["Ge", "4e", 0.347, 0.217, 0.5821], ["O", "4e", 0.1437, 0.1693, 0.138], ["O", "4e", 0.2653, 0.1709, 0.9253], ["O", "4e", 0.2753, 0.5176, 0.061], ["O", "4e", 0.3269, 0.7472, 0.3081]], "relaxed_in": "r²SCAN", "starting_structure": "a calculated one from the Materials Project", "slab": {"atoms": 84, "thickness_A": 21.7, "surface_cell": {"a": 5.84, "b": 9.93, "gamma": 94.7}}}, "values": {"surface_energy_J_per_m2": 0.89, "ionisation_energy_eV": 4.73, "electron_affinity_eV": 0.24, "ionisation_energy_hse06_eV": 5.5, "electron_affinity_hse06_eV": -0.02, "gap_at_face_eV": 3.75, "empty_surface_states_below_conduction_bottom_eV": 0.74, "tensile_surface_stress_averaged_over_directions_N_per_m": 0.5, "outer_atoms_move_out_from_slab_middle_A": {"Sr": -0.18}}, "ground_state": {"method": "r²SCAN", "program": "dft", "energy_above_hull_meV_per_atom": 0, "magnetic_order": "none"}, "notes_on_the_results": {"notes": ["Relaxing forms new Ge–O bonds of 1.72 Å in place of severed ones.", "It moves O atoms by up to 2.4 Å, so the values are of a face that has rearranged, and may no longer end as it was cut."]}, "run_times": {"this_property": ["The learned potential PET-OMat, first guess at the structure, which DFT may not use (28 atoms): 8 s on 4 vCPUs (Intel Xeon).", "The learned potential PET-OMat, screening and relaxations of candidate slabs, 4 runs (at most 128 atoms): from 1.8 min (1 face) to 14 min (14 faces) on 16 vCPUs, summing to 23 min.", "r²SCAN relaxation in a fixed cell, 6 runs (cell with vacuum): from 3.1 min (56 atoms, 9 k-points, 7 steps) to 11 min (84 atoms, 6 k-points, 8 steps) on 16 vCPUs, summing to 32 min.", "r²SCAN single point, 10 runs: from 10 s (28 atoms, 48 k-points) to 2.5 min (84 atoms, 8 k-points, cell with vacuum) on 16 vCPUs (AMD EPYC), summing to 8.8 min.", "r²SCAN single point, 2 runs (28 atoms): 17 s (36 k-points) and 27 s (40 k-points) on 4 vCPUs (AMD EPYC).", "r²SCAN single point with band energies, 3 runs (84 atoms, bands at 22 k-points, cell with vacuum): from 2.7 min to 5.5 min (both of those: 12 k-points) on 16 vCPUs (AMD EPYC), summing to 12 min.", "r²SCAN single point with band energies, 2 runs (28 atoms, bands at 1 k-point): 20 s (18 k-points) and 24 s (24 k-points) on 4 vCPUs (AMD EPYC).", "HSE06 single point with band energies (28 atoms, 18 k-points, bands at 1 k-point): 1.8 min on 16 vCPUs (AMD EPYC).", "HSE06 single point, 3 runs (56 atoms, cell with vacuum): from 8.0 min (3 k-points) to 23 min (6 k-points) on 16 vCPUs (AMD EPYC), summing to 50 min.", "Together these used 34 vCPU-hours.", "These runs were for 3 cuts of its faces together."]}}